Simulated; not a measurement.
{"property": "XPS core-level shifts at a defect", "host": "SiGe, ordered as zinc blende (the real alloy is random)", "formula": "SiGe", "space_group": "F-43m", "defect": "P on a site of Ge next to an interstitial O", "symbol": "P_Ge–O_i(+1)", "charge": 1, "series": ["Core-level shifts of P in SiGe, ordered as zinc blende (the real alloy is random)", "Core-level shifts of O in SiGe, ordered as zinc blende (the real alloy is random)", "Core-level shifts of the host's atoms around a guest on a site of Ge next to an interstitial O in SiGe, ordered as zinc blende (the real alloy is random)"], "method": "Every value is calculated by DFT, and not measured, in the plane-wave PAW program VASP 6.6.1. The cell has 216 sites, on a lattice from r²SCAN in our DFT code, with one mean-value k-point, a cutoff of 410 eV, a finer grid for the density than usual and the PAW files Ge_GW, O, P_GW and Si_GW. The start is the lowest state of this charge in an earlier search of many sites, shapes and spins, in r²SCAN and HSE06. Its relaxation is in the meta-GGA r²SCAN, as a closed shell. That state's bonds, charges and core levels are used to choose at most three atoms, within 5.5 Å of the defect. On that structure, r²SCAN, the screened hybrid HSE06 and the GGA PBEsol give each one's binding energy as the difference of two total energies (ΔSCF), without and with a whole core hole. Its electron leaves the cell, the valence electrons relax, and the atoms and the other core electrons are held. The hole has no spin, and there is no spin–orbit coupling. Such an energy holds a constant of the PAW file, so only its shift is given, from a reference in the same supercell. Our own code aligns each cell with the perfect one by its far atoms' core levels, and takes out the potential of a charged defect's images, as Kumagai and Oba's point charges (Phys. Rev. B 89, 195205) in the crystal's calculated static permittivity. Bader charges are from critic2, with the smooth valence density summed in the whole density's basins, so they can differ from all-electron ones. The warm-ups start from neutral atoms' density, which in a charged cell draws a harmless warning from VASP's mixer (BRMIX).", "definitions": "A positive shift is to a higher binding energy. It's that between two peaks of one sample, with one Fermi level, in the limit of few defects. A defect that moves the Fermi level also moves all the peaks together, which isn't counted. A charged defect's own potential is counted, with no screening by free carriers or by a nearby defect of the other sign. The initial-state part is from the Kohn–Sham core level in the ground state, and the screening part is the rest, which is negative where the electrons screen the hole better than at the reference. The final state is the one that an SCF with a closed shell reached, and there are no satellites, widths or intensities. Few atoms lie beside a dilute defect, so a shift doesn't show that its peak could be seen. A small v is a vacancy.", "lab_check": "This method missed its lab check, whose mark was a mean miss of 25%. On 36 shifts of a host's atom with one or two known bonds changed, r²SCAN's mean miss was 0.63 eV, or 56% of the measured shifts' mean size (59% in HSE06 and 52% in PBEsol). Of the 34 that were measured at 0.3 eV or more, it gave 33 the right sign and 1 almost no shift, but it gave the smaller shift of Si–H in silicon the wrong sign. All are lines of O, C, Si, Ge or As, so no metal's line was checked, and none was measured at a lone defect in a bulk crystal. They are of the same bond at a surface, at an interface or in a film, where its strain, screening and charge differ. Our shift was too large in 13 of the 14 where our defect was charged (mostly O–H), and too small in 15 of the 22 where it was neutral. On 6 shifts between two forms of a guest, mostly in heavily doped or implanted samples, r²SCAN's mean miss was 2.55 eV (89%), with every sign right. Most of that miss is from two shifts in SiO₂ between forms of opposite charge, which it made about 2.5 times too large.", "known_error": "In our tests in r²SCAN, a cell about twice as large moved 35 shifts at 16 charged defects by a mean 0.02 eV (1.5% of their mean size) and at most 0.08, and 12 shifts at 6 neutral ones by a mean 0.04 eV (6%) and at most 0.15, at a deep defect in silicon. A cutoff of 600 eV with harder PAW files for the light elements moved 20 shifts by a mean 0.01 eV (0.7%). Like atoms' core levels in the perfect cells differ by up to 0.04 eV, and mostly by under 0.01, so a shift of under 0.1 eV means little. Searching 61 defects again, with three times the random moves, found a lower state at 7 of their 183 stable charges (4%).", "notes": ["With one k-point, atoms that should be alike beside a deep defect in silicon can differ in their places and shifts, and the most shifted of them is the one given. This host's narrow gap probably gives it the same error.", "In our tests on a few gas molecules, the frozen core of this PAW file for P made P 2p shifts about 8% larger than all-electron ΔSCF's in PySCF.", "In our tests on a few gas molecules, the frozen core of this PAW file for Si made Si 2p shifts about 10% larger than all-electron ΔSCF's in PySCF with bonds to F or Cl, and about 20% with bonds to O."], "lines": [{"line": "P 2p", "atom": "P1", "which": "the defect's own P", "neighbours_in_r²SCAN": "4 Si at 2.29 to 2.37 Å and 1 O at 2.80 Å", "against": "the line of P_Ge(+1) in the same crystal", "shift_eV": {"r²SCAN": -0.22, "HSE06": -0.23, "PBEsol": -0.2}, "agreement_between_methods": "The three methods agree on the sign. They span 0.03 eV, or 14% of their mean size.", "parts_in_r²SCAN_eV": {"initial_state": -0.26, "screening": 0.04}, "alignment_and_images_included_in_r²SCAN_eV": 0.01, "reference_sites_in_r²SCAN": [{"neighbours": "4 Si at 2.36 Å"}]}, {"line": "O 1s", "atom": "O2", "which": "the defect's own O", "neighbours_in_r²SCAN": "1 Si at 1.60 Å and 1 Ge at 1.81 Å", "against": "the line of O_i(0) in the same crystal", "shift_eV": {"r²SCAN": 0.46, "HSE06": 0.48, "PBEsol": 0.43}, "agreement_between_methods": "The three methods agree on the sign. They span 0.05 eV, or 11% of their mean size.", "parts_in_r²SCAN_eV": {"initial_state": 0.47, "screening": -0.01}, "alignment_and_images_included_in_r²SCAN_eV": 0.19, "reference_sites_in_r²SCAN": [{"neighbours": "1 Si at 1.61 Å and 1 Ge at 1.80 Å"}]}, {"line": "Si 2p", "atom": "Si3", "which": "the Si whose bonds the defect changes most, or one of several such, which is on or near a site of its own, 1.6 Å from the nearest part of the defect", "neighbours_in_r²SCAN": "1 O at 1.60 Å, 1 P at 2.32 Å and 2 Ge at 2.39 Å", "against": "the line of Si in the perfect crystal", "shift_eV": {"r²SCAN": 1.19, "HSE06": 1.2, "PBEsol": 1.05}, "agreement_between_methods": "The three methods agree on the sign. They span 0.15 eV, or 13% of their mean size.", "parts_in_r²SCAN_eV": {"initial_state": 0.81, "screening": 0.38}, "alignment_and_images_included_in_r²SCAN_eV": 0.2, "reference_sites_in_r²SCAN": [{"neighbours": "4 Ge at 2.40 Å", "Bader_charge_e": 0.35}]}], "structure_in_r²SCAN": {"shape": "One P lies on a 4-fold site of Ge, with 4 Si at 2.29 to 2.37 Å and 1 O at 2.80 Å. One O lies between the sites, with 1 Si at 1.60 Å and 1 Ge at 1.81 Å. Those two atoms are 2.80 Å apart. Of the host's other atoms, these have drawn apart: Si–Ge from 2.40 to 3.26 Å.", "largest_force_eV_per_Å": 0.02, "triplet_above_the_closed_shell_at_this_structure_and_k_point_eV": 1.08, "nearest_and_most_shifted_atoms": {"columns": "atom, x, y and z (Å from the defect's middle), and initial-state shift (eV; Ge 2p, O 1s, P 2p and Si 2p) from its own site in the perfect crystal, or for one of the defect's own atoms from its reference. The initial-state shifts of Ge are rough here, with the d shell frozen, which has moved them by up to 0.6 eV, or more than their size", "rows": ["P1 -0.089 0.998 0.978 -0.26", "O2 0.089 -0.998 -0.978 +0.47", "Si3 1.355 -0.290 -0.302 +0.81", "Ge4 -0.463 -2.200 -2.220 +0.30", "Si5 1.244 2.315 2.297 +0.61", "Si6 -1.475 -0.490 2.185 +0.79", "Si7 -1.479 2.205 -0.509 +0.78", "Si8 -1.649 -3.449 -0.592 +0.08", "Si9 -1.647 -0.569 -3.467 +0.08", "Ge10 2.669 -1.884 0.907 +0.16", "Ge11 2.659 0.919 -1.905 +0.18", "Si12 1.257 -3.362 -3.381 +0.14", "Ge13 -2.880 -1.904 0.785 +0.39", "Ge14 -2.882 0.805 -1.924 +0.39", "Ge15 -0.170 3.672 3.654 +0.22", "Ge16 2.628 3.640 0.834 +0.30", "Ge17 -2.906 0.863 3.588 +0.32", "Ge18 -2.907 3.609 0.845 +0.32"]}, "references": {"O_i(0)": "One O lies between the sites, with 1 Si at 1.61 Å and 1 Ge at 1.80 Å. Of the host's other atoms, these have drawn apart: Ge–Si from 2.40 to 3.29 Å.", "P_Ge(+1)": "One P lies on a 4-fold site of Ge, with 4 Si at 2.36 Å."}, "primitive_cell_Å": ["2.7734 -2.7734 0.0000", "-2.7734 0.0000 -2.7734", "2.7734 2.7734 0.0000"], "supercell_matrix": [[3, 6, 3], [3, 0, 3], [3, 0, -3]], "nearest_image_Å": 16.6}, "run_times": ["r²SCAN relaxation in VASP, with core levels and a triplet's single point, 3 runs (216 to 217 atoms): 1,611 to 3,662 s each on 16 vCPUs (AMD EPYC).", "r²SCAN relaxation of the perfect cell in VASP, with core levels (216 atoms): 697 s on 16 vCPUs (AMD EPYC).", "r²SCAN single point in VASP, and its Bader charges in critic2, 4 runs (216 to 217 atoms): 804 to 2,281 s each on 16 vCPUs (AMD EPYC, Intel Xeon).", "r²SCAN single points without a core hole and with each, in VASP, from a semilocal warm-up, 5 runs (216 to 217 atoms): 925 to 3,348 s each on 16 vCPUs (AMD EPYC, Intel Xeon).", "HSE06 single point without a core hole, in VASP, from a semilocal warm-up, 5 runs (216 to 217 atoms): 1,631 to 2,646 s each on 16 vCPUs (AMD EPYC, Intel Xeon).", "HSE06 single point with a core hole, in VASP, from a semilocal warm-up, 7 runs (216 to 217 atoms): 1,326 to 2,551 s each on 16 vCPUs (AMD EPYC).", "PBEsol single points without a core hole and with each, in VASP, from a semilocal warm-up, 5 runs (216 to 217 atoms): 280 to 1,599 s each on 16 vCPUs (AMD EPYC, Intel Xeon).", "PBEsol single point without a core hole, in VASP, from a semilocal warm-up (216 atoms): 227 s on 16 vCPUs (Intel Xeon)."]}